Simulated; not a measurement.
{"film": "amorphous In–Zn oxide (In:Zn = 1:3)", "defect": "one added Cl", "series": "Added Cl atoms in amorphous In–Zn oxide (In:Zn = 1:3), from site to site", "method": "Plane-wave PAW DFT in our DFT code, at the one k-point (¼, ¼, ¼) and at the film's own fixed lattice. r²SCAN found the structures, with the middle of a smooth cutoff at 330 eV in the searches and then at 540 eV. HSE06, DD-PBE0 and HISS are single points at those structures, at 510 eV. DD-PBE0 has 1/ε∞ = 0.252 of exact exchange, by the film's calculated ε∞, and HISS is a double range-separated hybrid. An even number of electrons was relaxed without spin, and then tested for a lower magnetic state in r²SCAN, but not in the hybrids. \"HSE06, relaxed\" is no single point, but has each structure converged again in HSE06. At each charge DFT relaxed starting structures about the site. Where a first round of those gave a form of the wanted sort, with an even number of electrons, a learned potential proposed more. The lowest form of that sort was taken, which needn't be the lowest in the cell. Where hops were searched, it then settled, step by step, into any lower minimum that it reaches with its charge kept, either over less than 0.2 eV or, if that minimum is no hop away, by a way no higher than its lowest hop. The film wasn't annealed about it. Only the ion Cl⁻ was searched, between the film's atoms or in the place of an O that it pushes out. The first starts lay within about 3.5 Å of the chosen O, and were followed wherever they relaxed to. A formation energy has the Fermi level at the same method's conduction edge, counts Cl from ½Cl₂ at rest, and has Kumagai and Oba's correction for a charge's images. The edges are from a 2×2×2 mesh through Γ. Electrons that spread over more than a quarter of the atoms are the band's, and give no value. Atoms' charges and spins, lengths and harmonic wavenumbers are r²SCAN's, the last with all but the defect's own atoms held. A free energy adds the ideal gases, those atoms' modes and an O₂'s spin states, less the chosen O's three modes for each O of the film that those atoms include or replace, and no other change in the film's vibrations or edges. To see whether the glass itself had relaxed, each of r²SCAN's forms was undone and relaxed, which can miss a gain. A form one hop away wasn't, and may include one. It's the end of a hop that was recorded, and others may end lower. In, Ga and Zn count as bonded to O, F or N within 2.65, 2.35 and 2.5 Å, and to Cl within 0.35 more. Two anions are bonded within 2.1 Å, or 2.3 with Cl. A metal's count of O leaves out an added O₂. Its bond to O is broken or made if it passes that length by 0.15 Å on both sides. Coordinates are in Å from the middle of the defect's anions, or from the O that has most of a lone hole, as are a form's distances to the chosen site and to other forms. The film's change leaves out any atom that is added or taken out, with its bonds.", "film's_making": "The film is modelled by 7 cubic, periodic and stoichiometric cells of 153 atoms, with no surface and no hydrogen of their own. A learned potential cooled each from a melt, at 30 K/ps from 1,900 to 700 K, at no pressure. Most compositions were cooled more slowly, but those like this one then tend to crystallise. 3 more of this film's cells were dropped for beginning to crystallise. r²SCAN relaxed the cells to zero pressure, though a cube keeps a shear stress of about 1 GPa, and aged them: it put a vacancy (neutral, and +2) or a proton at each O, or a hydride beside each metal atom, relaxed, undid that and relaxed again, and kept any form that was over 0.04 eV lower with no O–O or metal–metal bond. A wider search can still find lower ones. A sputtered or ALD film isn't made so, and its structure may differ.", "known_errors": "At 30 sites of ten such defects in three compositions, r²SCAN's search was repeated with up to twice the starts and other random shakes. Of their 55 forms, 51 kept their energy within 0.05 eV. The other four differed by 0.3 to 0.5 eV (20 to 35% of r²SCAN's mean gap), two each way, so a search can miss a lower form. In cells four times as large, relaxed again in r²SCAN at the lower cutoff and with no new search, 55 formation energies moved by 0.13 eV, and 39 levels by 0.12 (root mean squares; both about 9% of that gap). Those of charged added O, of two holes and of two trapped electrons moved by up to 0.5. At the same structures, 16 r²SCAN levels differed in VASP by 0.04 eV, and 47 formation energies by 0.08 (root mean squares; 3 and 6% of that gap).", "lab_check": "No energy or level of this defect in an amorphous film was compared with a measurement, so those and their trends with composition are unchecked. In crystals, the enthalpies of making ZnCl₂, GaCl₃ and InCl₃ from their metals' oxides and Cl₂, with O₂ given off, were compared with measured ones, at 298 K and with r²SCAN's harmonic modes. HSE06's were 0.06 eV off for each Cl (a root mean square; 25% of these small enthalpies), within our bar of 0.2 eV, r²SCAN's 28%, DD-PBE0's 24% and HISS's 9%. HSE06's changes between metals were off by 12% of the measured changes, within our bar of 50%. None has dispersion, which would lower these open crystals, so errors may cancel there. HSE06's gap of amorphous InGaZnO₄ is 21% under measured ones, and DD-PBE0's and HISS's are 8 to 9% over.", "cell": {"atoms": "In18 Zn54 O81", "side_Å": 12.27, "film's_density_g/cm³": 6.03}, "site": "cell 2, site 141, an O that was chosen at random, apart from its cell's others", "cell's_gap_eV": {"r²SCAN": 0.87, "HSE06": 1.97, "DD-PBE0": 2.68, "HISS": 2.86, "HSE06, relaxed": 2.02}, "calculated_static_permittivity_in_the_correction": 13.3, "charges": [{"charge": "−1", "starting_structures": "63", "it_is": "a chloride ion", "its_anions": [{"atom": "Cl", "its_metals_(and_how_many_O_each_has)": "Zn at 2.36 Å (3 O), Zn at 2.67 Å (4 O), Zn at 2.71 Å (4 O), Zn at 2.77 Å (4 O)", "Bader_charge_e": -0.69}], "from_the_chosen_site_Å": 5.84, "film's_change": {"furthest_move": "O by 2.26 Å", "move_over_0.5_Å": "3 O, 6 Zn and 2 In", "bonds_broken": "3 In–O and 6 Zn–O", "bonds_made": "3 In–O and 7 Zn–O"}, "atoms_within_3.5_Å_xyz": "Cl 0.00 0.00 0.00; Zn -1.36 -0.18 1.93; Zn 0.05 2.24 1.44; Zn -0.44 2.08 -1.68; Zn -0.45 -0.83 -2.61; O 1.50 -0.94 -2.30; O 0.67 2.88 -0.31; O 0.00 0.82 2.93; O -2.87 -1.14 -0.14; In 2.69 -1.51 -0.42; O 1.27 -2.80 0.50; Zn -0.39 -3.12 -0.35; O -1.58 0.82 -2.67; O -1.04 -2.04 2.39; O 3.04 -0.58 1.57", "its_own_atoms'_wavenumbers_cm⁻¹": [236, 182, 137], "formation_energy_eV": {"r²SCAN": -0.27, "HSE06": -0.12, "DD-PBE0": -0.46, "HISS": -0.86, "HSE06, relaxed": -0.13}, "of_which_the_images'_correction_in_r²SCAN_eV": 0.1, "to_add_for_a_free_energy_eV": {"against": "1 bar of Cl₂"}}], "notes": ["At charge −1, this is the form into which it settled while its hops were searched, 0.27 eV under the first search's lowest in r²SCAN.", "At charge −1, the film doesn't go back once the defect is undone, but in r²SCAN stays 0.17 eV over where it began."], "note_on_the_runs": "A run of rough relaxations has up to four, with the time of all and the steps of the longest.", "run_times": ["rough r²SCAN relaxations of a search, in our DFT code, 21 runs (153 to 154 atoms): 69 to 1,267 s each on 4 vCPUs (AMD EPYC, Intel Xeon).", "relaxations with a learned potential, and not DFT (154 atoms): 6 s on one shared H100.", "r²SCAN relaxation and single point, in our DFT code, 4 runs (153 to 154 atoms): 156 to 311 s each on 8 vCPUs (AMD EPYC, Intel Xeon).", "single points in HSE06, DD-PBE0, HISS, with the search for lower states, in our DFT code, 2 runs (154 atoms): 51 to 61 s each on one H100.", "HSE06 relaxation and single point, in our DFT code, 2 runs (154 atoms): 20 to 30 s each on one H100.", "r²SCAN force constants by finite differences, in our DFT code, 3 runs (153 to 154 atoms): 167 to 288 s each on 8 vCPUs (AMD EPYC, Intel Xeon).", "the molecule Cl₂ in each method, with its modes, in our DFT code (2 atoms): 154 s on 8 vCPUs (AMD EPYC).", "rough r²SCAN relaxations of a search, in our DFT code (153 atoms): 42 s on 8 vCPUs (AMD EPYC).", "r²SCAN relaxation and single point, in our DFT code (153 atoms): 11 s on one H200.", "single points in HSE06, DD-PBE0, HISS, with the search for lower states, in our DFT code (153 atoms): 33 s on one H200.", "HSE06 relaxation and single point, in our DFT code (153 atoms): 19 s on one H200.", "single points in r²SCAN, HSE06, DD-PBE0, HISS, with the search for lower states, in our DFT code (153 atoms): 89 s on one H200.", "single points in HSE06, with the search for lower states, in our DFT code (153 atoms): 28 s on one H200."]}